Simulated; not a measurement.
{"defect": "interstitial B", "place": "0.3 Å into the Si from interface 1, the (001) interface of Si₀.₇₅Ge₀.₂₅ under Si", "stack": "Si₀.₇₅Ge₀.₂₅ on Si(001)", "series": ["an interstitial at one place by the interface (at atom Si125) in a stack of Si₀.₇₅Ge₀.₂₅ on Si(001), by its element"], "model": "The clean cell has 240 atoms and is 12.2 × 12.2 Å in the plane. It repeats 17 Å of Si₀.₇₅Ge₀.₂₅ and 16 Å of Si, with no vacuum. The cell is a coherent (001) superlattice of 17 Å of Si₀.₇₅Ge₀.₂₅ and 16 Å of Si, with Si's r²SCAN lattice constant in the plane (a = 5.444 Å). The Si₀.₇₅Ge₀.₂₅ is compressed by 0.9%. The alloy is quasi-random, with nearly its mean composition in each plane, and its band edges are those of a small cell that was chosen to match larger random ones'. It was built from the ideal lattices, and r²SCAN relaxed its atoms and, with the alloy ordered, its period.", "method": "Plane-wave PAW DFT in our DFT code, with waves that fade out about a cutoff of 510 eV and end at 561, the one k-point (¼, ¼, ¼) and 0.01 eV of Gaussian smearing. The meta-GGA r²SCAN and the screened hybrid HSE06 each relaxed all the atoms, at a fixed lattice. The learned potential PET-MAD, which knows no charge, relaxed 64 starts near this site and proposed 29 forms. Rough neutral single points, and then the relaxed states' orbitals, suggested which charges could be stable with the Fermi level between about -0.3 and 1.1 eV on HSE06's scale below. No charge past ±4 was tried, nor past ±2 in a cell that differs from the clean one only by an O atom or an added H. r²SCAN relaxed the likeliest forms, and some that were built by rule, with the charge +3, +2, +1, 0, −1, −2 or −3. In each charge that it held, it also relaxed any new form among the lowest two that another learned potential found from those forms and 32 or more distortions. That search had two rounds, whose starts and forms are counted together, repeats included. The second had more and other distortions, and handed up to twice as many forms to r²SCAN. HSE06 relaxed the lowest of them and further starts, with the charge +1, 0 or −1. Each charge's lowest state was then solved again, in every functional, with a free spin and a search for lower electronic states. A charge counts only if it stays at the defect. Its periodic images are removed by this study's own solution of Komsa and Pasquarello's model, with a Gaussian charge and a fitted dipole between layers of calculated permittivity, lined up at the far atoms. As a check, HSE06 relaxed each state again in a cell of twice the area, without that search. A layer's band edges are calculated apart, in the same functional on a k-mesh, and lined up by the potential at its inner atoms. They are the bulk material's, and lack a thin layer's confinement, though a monolayer's are those of the lone sheet. A crystal's have r²SCAN's shift from spin–orbit coupling, which nothing else has, and a glass's lie in the tails of its bands. No energy has vibrations or temperature.", "known_errors": "Against 10 measured levels of dangling bonds at Si and SiC under SiO₂, HSE06 was 0.58 eV off on average (28% of the gap). That failed our check, as it did no better between like cases than predicting no change. On Si its +1/0 levels were on average 0.31 eV too low (28%), and its 0/−1 levels 0.13 eV too high (12%). On SiC those of a C adatom over a second-layer C, which may not be the measured centre, were 2.01 eV too high (62%). Against 46 measured levels of main-group defects in bulk crystals, placed in the middle of such stacks' channels, HSE06 gave a value for 43, and was 0.13 eV off on average (7% of the gap). That missed our marks, but beat predicting no change between like cases. Against 24 measured levels of transition metals placed likewise, HSE06 was 0.18 eV off on average (13% of the gap). That passed our check. Against 7 measured valence offsets of heterojunctions, HSE06 was 0.12 eV off on average (23% of their size). That missed our marks, but beat predicting no change between like cases. HSE06's isotropic hyperfine couplings were a median of 22% from 9 measured ones. That missed our marks, but beat predicting no change between like cases. This stack's HSE06 barrier for holes from Si₀.₇₅Ge₀.₂₅ into Si, as a mean over its interfaces, is 0.04 eV (21%) over the median of 4 laboratories' measurements. A 4×4 k-mesh moved r²SCAN's formation energies of seven defects by up to 0.03 eV (about 1%) in a stack on Si that is 12 Å wide, and a Si vacancy's by 0.18 eV (about 5%) in one of 11 Å. The search for forms had one round unless the method says two, and it can miss a lower one, above all in a glass. After one round, a harder search put some charge over 0.1 eV lower in r²SCAN in 18 of 70 random defects, by 0.55 eV on average (19% of those formation energies) and up to 1.3. After two, a third round did so in 8 of 50 others, by 0.47 eV on average (23% of those formation energies) and up to 1.0. A state with fewer than two unpaired electrons had our DFT code's light search for lower electronic states, and its standard one lowered none of 180 such states. In 139 defects, VASP's r²SCAN levels on the same structures differed by 0.02 eV on average (0.8% of the first layer's HSE06 gap).", "notes": ["In HSE06 these atoms have left their sites in the clean stack, by up to 2.0 Å: in charge +1, 0 and −1, Si125. The energies and levels of such a charge include that rearrangement."], "conventions": "Edges, levels and orbitals count from each functional's own valence edge of Si₀.₇₅Ge₀.₂₅, where that layer comes nearest to the defect. A formation energy has the Fermi level there, and exchanges atoms with α-rhombohedral B. A solid element has its r²SCAN structure, a dense k-mesh, and no spin unless it's Cr, Mn, Fe, Co or Ni. Atoms keep their numbers in the clean stack. The near atoms' places count from the defect's centre, with z across the layers. Each is at its periodic image nearest that, so a bond may cross the cell's edge. An IAO charge is an atom's charge in our DFT code's intrinsic atomic orbitals. A distortion includes any shift of whole layers against each other, which so small a cell can exaggerate.", "band_edges_eV": {"HSE06": {"Si₀.₇₅Ge₀.₂₅": {"valence": 0.0, "conduction": 0.91}, "Si": {"valence": -0.26, "conduction": 0.86}}, "HISS": {"Si₀.₇₅Ge₀.₂₅": {"valence": 0.0, "conduction": 1.17}, "Si": {"valence": -0.28, "conduction": 1.12}}, "TASK": {"Si₀.₇₅Ge₀.₂₅": {"valence": 0.0, "conduction": 0.83}, "Si": {"valence": -0.25, "conduction": 0.75}}, "r²SCAN": {"Si₀.₇₅Ge₀.₂₅": {"valence": 0.0, "conduction": 0.57}, "Si": {"valence": -0.24, "conduction": 0.52}}, "G₀W₀ from HSE06, in the bulk crystal, on HSE06's scale, with no like correction to the defect's levels": {"known_error": "G₀W₀'s edges aren't shown to be better than the hybrids'. It has no vertex terms or vibrations, its gap of Si is 1.41 eV, or 26% over the 1.12 measured at room temperature, and a start from r²SCAN made seven crystals' gaps 6 to 15% narrower.", "Si₀.₇₅Ge₀.₂₅": {"valence": -0.55, "conduction": 0.62}, "Si": {"valence": -0.81, "conduction": 0.6}}}, "lowest held charges as the Fermi level rises through the gap of Si₀.₇₅Ge₀.₂₅": {"HSE06": ["+1", "−1"], "HISS": ["+1", "−1"], "TASK": ["+1", "−1"], "r²SCAN": ["+1", "−1"]}, "charge_transition_levels": [{"charges": "+1/0", "eV": {"HSE06": 0.64, "HISS": 0.73, "TASK": 0.47, "r²SCAN": 0.39}, "against Si₀.₇₅Ge₀.₂₅": {"in the gap": ["HSE06", "HISS", "TASK", "r²SCAN"]}, "in_HSE06": {"both_charges_can_be_the_lowest": false, "mass_weighted_distortion_angstrom_root_u": 5.4, "note": "The two charges differ in their bonds, so the distortion and any relaxation energy include that rebonding, which may have a barrier.", "from the edges of Si₀.₇₅Ge₀.₂₅, eV": {"over_valence": 0.64, "under_conduction": 0.27}, "from the edges of Si, eV": {"over_valence": 0.9, "under_conduction": 0.22}, "at the fixed atoms of charge 0": {"vertical_level_eV": -0.04, "relaxation_energy_eV": 0.68}, "eV in a cell of twice the area": 0.65}}, {"charges": "+1/−1", "eV": {"HSE06": 0.55, "HISS": 0.7, "TASK": 0.42, "r²SCAN": 0.34}, "against Si₀.₇₅Ge₀.₂₅": {"in the gap": ["HSE06", "HISS", "TASK", "r²SCAN"]}, "in_HSE06": {"both_charges_can_be_the_lowest": true, "mass_weighted_distortion_angstrom_root_u": 7.6, "note": "The two charges differ in their bonds, so the distortion and any relaxation energy include that rebonding, which may have a barrier.", "from the edges of Si₀.₇₅Ge₀.₂₅, eV": {"over_valence": 0.55, "under_conduction": 0.36}, "from the edges of Si, eV": {"over_valence": 0.82, "under_conduction": 0.31}, "eV in a cell of twice the area": 0.56}}, {"charges": "0/−1", "eV": {"HSE06": 0.47, "HISS": 0.68, "TASK": 0.36, "r²SCAN": 0.29}, "against Si₀.₇₅Ge₀.₂₅": {"in the gap": ["HSE06", "HISS", "TASK", "r²SCAN"]}, "in_HSE06": {"both_charges_can_be_the_lowest": false, "mass_weighted_distortion_angstrom_root_u": 2.4, "from the edges of Si₀.₇₅Ge₀.₂₅, eV": {"over_valence": 0.47, "under_conduction": 0.44}, "from the edges of Si, eV": {"over_valence": 0.73, "under_conduction": 0.4}, "at the fixed atoms of charge 0": {"vertical_level_eV": 0.71, "relaxation_energy_eV": 0.24}, "at the fixed atoms of charge −1": {"vertical_level_eV": 0.22, "relaxation_energy_eV": 0.25}, "eV in a cell of twice the area": 0.48}}], "U = E(q+1) + E(q−1) − 2E(q), in eV, by q": {"0": {"HSE06": -0.17, "HISS": -0.05, "TASK": -0.11, "r²SCAN": -0.1}}, "charge_states": [{"charge": "+1", "formation_energy_eV": {"HSE06": 3.3, "HISS": 3.6, "r²SCAN": 3.4}, "in_HSE06": {"net_spin_moment_mu_B": 0, "atoms": [{"atom": "B241", "bonds_angstrom": {"Si125": 2.013, "Si115": 2.087, "Si116": 2.244, "Si131": 2.245, "Si140": 2.254}, "iao_charge": -0.72}, {"atom": "Si115", "bonds_angstrom": {"B241": 2.087, "Si108": 2.372, "Si128": 2.38, "Ge105": 2.412}, "bond_angles_degrees": [102.7, 104.8, 106.7, 113.3, 113.7, 114.6], "iao_charge": 0.18, "iao_charge_in_the_clean_stack": 0.02}, {"atom": "Si125", "bonds_angstrom": {"B241": 2.013, "Si140": 2.508, "Si131": 2.511, "Si126": 2.518, "Si116": 2.519, "Si141": 2.527, "Si150": 2.534}, "iao_charge": 0.35, "iao_charge_in_the_clean_stack": 0.0}], "new_bonds_angstrom": {"Si115–B241": 2.09, "Si116–B241": 2.24, "Si125–Si126": 2.52, "Si125–Si141": 2.53, "Si125–Si150": 2.53, "Si125–B241": 2.01, "Si131–B241": 2.25, "Si140–B241": 2.25}, "broken_bonds_angstrom": {"Si115–Si125": 4.1}, "largest_move_of_a_host_atom_angstrom": {"within 5 Å": 1.96, "beyond": 0.05}, "included_correction_for_periodic_images_eV": 0.05, "near_atoms_angstrom": {"B241": [0.15, -0.46, 0.33], "Si115": [-1.47, -0.98, -0.87], "Si131": [-0.48, 1.27, 1.62], "Si116": [1.86, 0.08, -1.02], "Si125": [1.72, 0.06, 1.5], "Si140": [0.7, -2.23, 1.61], "Si108": [-2.19, 0.73, -2.35], "Si129": [-1.04, 3.19, 0.37], "Si101": [1.39, 1.95, -2.39], "Si128": [-3.39, -1.66, 0.37], "Ge105": [-1.01, -2.81, -2.36], "Si148": [-2.26, 0.73, 3.09], "Si110": [2.59, -1.72, -2.35], "Si126": [3.83, 0.75, 0.32], "Si141": [1.38, 2.0, 3.08], "Si91": [-0.41, 1.33, -3.76], "Ge119": [-2.88, 2.59, -1.02], "Si150": [2.61, -1.7, 3.09]}}, "change of HSE06's formation energy in a cell of twice the area, eV": 0.01, "higher_forms_without_the_electronic_search": {"r²SCAN": [{"eV_higher": 0.29, "net_spin_moment_mu_B": 0, "new_bonds_angstrom": {"Si115–B241": 1.97, "Si125–B241": 1.87, "Si131–B241": 1.96}, "broken_bonds_angstrom": {"Si115–Si125": 3.02, "Si125–Si131": 3.08}}, {"eV_higher": 0.37, "net_spin_moment_mu_B": 0, "new_bonds_angstrom": {"Si115–B241": 1.97, "Si125–B241": 1.87, "Si140–B241": 1.97}, "broken_bonds_angstrom": {"Si115–Si125": 3.01, "Si125–Si140": 3.08}}, {"eV_higher": 0.45, "net_spin_moment_mu_B": 0, "new_bonds_angstrom": {"Si115–B241": 2.1, "Si116–B241": 2.1, "Si125–Si155": 2.5, "Si125–Si156": 2.5, "Si131–B241": 2.17, "Si140–B241": 2.17}, "broken_bonds_angstrom": {"Si115–Si125": 4.14, "Si116–Si125": 4.16}}, {"eV_higher": 0.7, "net_spin_moment_mu_B": 0, "new_bonds_angstrom": {"Si116–B241": 2.23, "Si133–B241": 2.2, "Si140–B241": 2.25}}, {"eV_higher": 0.85, "net_spin_moment_mu_B": 0, "new_bonds_angstrom": {"Si116–B241": 2.19, "Si125–B241": 2.24, "Si126–B241": 2.16, "Si133–B241": 2.2, "Si140–B241": 2.2, "Si150–B241": 2.21}}]}}, {"charge": "0", "formation_energy_eV": {"HSE06": 3.94, "HISS": 4.33, "r²SCAN": 3.79}, "in_HSE06": {"net_spin_moment_mu_B": 1, "atoms": [{"atom": "B241", "bonds_angstrom": {"Si125": 1.98, "Si115": 2.011, "Si116": 2.127, "Si131": 2.129}, "bond_angles_degrees": [75.5, 75.8, 116.5, 117.2, 120.8, 144.0], "iao_charge": -0.72}, {"atom": "Si115", "bonds_angstrom": {"B241": 2.011, "Si108": 2.341, "Si128": 2.382, "Ge105": 2.41}, "bond_angles_degrees": [102.8, 104.0, 104.7, 108.8, 117.1, 118.5], "iao_charge": 0.19, "iao_charge_in_the_clean_stack": 0.02}, {"atom": "Si125", "bonds_angstrom": {"B241": 1.98, "Si140": 2.357, "Si131": 2.52, "Si116": 2.525}, "bond_angles_degrees": [54.7, 54.9, 94.4, 98.6, 116.2, 116.3], "iao_charge": 0.21, "iao_charge_in_the_clean_stack": 0.0}], "new_bonds_angstrom": {"Si115–B241": 2.01, "Si116–B241": 2.13, "Si125–B241": 1.98, "Si131–B241": 2.13}, "broken_bonds_angstrom": {"Si115–Si125": 3.8}, "largest_move_of_a_host_atom_angstrom": {"within 5 Å": 1.58, "beyond": 0.19}, "hirshfeld_spins": {"B241": 0.27, "Si140": 0.12, "Si125": 0.08, "Si116": 0.05}, "hyperfine_couplings_MHz": [{"atom": "Si140", "isotope": "Si-29", "isotropic": -74.7, "principal_values": [-113.7, -55.8, -54.7]}, {"atom": "B241", "isotope": "B-11", "isotropic": 34.4, "principal_values": [12.4, 12.5, 78.2]}, {"atom": "Si125", "isotope": "Si-29", "isotropic": -40.2, "principal_values": [-65.6, -28.6, -26.5]}, {"atom": "Si131", "isotope": "Si-29", "isotropic": 11.3, "principal_values": [4.1, 14.3, 15.6]}], "localised_orbitals": [{"eV": -0.06, "spin": "up", "filling": 1.0, "share_on_the_near_atoms": 0.62, "largest_shares": {"B241": 0.17, "Si140": 0.13, "Si125": 0.08, "Si116": 0.04}}], "included_correction_for_periodic_images_eV": 0.0, "near_atoms_angstrom": {"B241": [0.0, 0.0, 0.0], "Si125": [1.41, -0.27, 1.37], "Si115": [-1.54, -0.89, -0.94], "Si116": [1.82, 0.2, -1.08], "Si131": [-0.5, 1.37, 1.55], "Si140": [0.93, -2.5, 1.94], "Si108": [-2.27, 0.78, -2.42], "Si129": [-1.07, 3.27, 0.34], "Si101": [1.37, 2.04, -2.45], "Ge105": [-1.03, -2.77, -2.36], "Si128": [-3.39, -1.63, 0.35], "Si126": [3.72, 0.69, 0.36], "Si141": [1.38, 1.88, 3.01], "Si110": [2.54, -1.67, -2.34], "Si148": [-2.24, 0.73, 3.04], "Si91": [-0.44, 1.37, -3.77], "Ge119": [-2.92, 2.61, -1.03]}}, "change of HSE06's formation energy in a cell of twice the area, eV": 0.02, "higher_forms_without_the_electronic_search": {"HSE06": [{"eV_higher": 0.07, "net_spin_moment_mu_B": 1, "new_bonds_angstrom": {"Si115–B241": 1.95, "Si125–B241": 1.9, "Si131–B241": 1.97}, "broken_bonds_angstrom": {"Si115–Si125": 3.34, "Si125–Si131": 2.86}}, {"eV_higher": 0.15, "net_spin_moment_mu_B": 1, "new_bonds_angstrom": {"Si115–B241": 2.07, "Si116–B241": 2.28, "Si125–Si126": 2.47, "Si125–Si141": 2.51, "Si125–Si150": 2.62, "Si125–B241": 2.02, "Si131–B241": 2.26, "Si140–B241": 2.19}, "broken_bonds_angstrom": {"Si115–Si125": 4.08}}], "r²SCAN": [{"eV_higher": 0.05, "net_spin_moment_mu_B": 1, "new_bonds_angstrom": {"Si115–B241": 2.01, "Si116–B241": 2.12, "Si125–B241": 1.98, "Si140–B241": 2.13}, "broken_bonds_angstrom": {"Si115–Si125": 3.8}}, {"eV_higher": 0.09, "net_spin_moment_mu_B": 1, "new_bonds_angstrom": {"Si115–B241": 2.01, "Si125–B241": 1.98, "Si131–B241": 2.12, "Si140–B241": 2.13}, "broken_bonds_angstrom": {"Si115–Si125": 3.8}}, {"eV_higher": 0.13, "net_spin_moment_mu_B": 1, "new_bonds_angstrom": {"Si115–B241": 1.97, "Si125–B241": 1.9, "Si140–B241": 1.95}, "broken_bonds_angstrom": {"Si115–Si125": 2.79, "Si125–Si140": 3.36}}, {"eV_higher": 0.27, "net_spin_moment_mu_B": 1, "new_bonds_angstrom": {"Si116–B241": 2.19, "Si125–B241": 2.35, "Si126–B241": 2.25, "Si133–B241": 2.17, "Si140–B241": 2.21, "Si150–B241": 2.33}}]}}, {"charge": "−1", "formation_energy_eV": {"HSE06": 4.41, "HISS": 5.01, "r²SCAN": 4.08}, "in_HSE06": {"net_spin_moment_mu_B": 0, "atoms": [{"atom": "B241", "bonds_angstrom": {"Si125": 1.933, "Si115": 1.997, "Si116": 2.06, "Si131": 2.073}, "bond_angles_degrees": [79.3, 80.2, 116.7, 118.5, 120.2, 132.7], "iao_charge": -0.89}, {"atom": "Si115", "bonds_angstrom": {"B241": 1.997, "Si108": 2.338, "Si128": 2.383, "Ge105": 2.407}, "bond_angles_degrees": [101.5, 103.2, 104.1, 108.1, 118.2, 120.3], "iao_charge": 0.21, "iao_charge_in_the_clean_stack": 0.02}, {"atom": "Si125", "bonds_angstrom": {"B241": 1.933, "Si140": 2.302}, "bond_angles_degrees": [114.0], "iao_charge": 0.21, "iao_charge_in_the_clean_stack": 0.0}], "new_bonds_angstrom": {"Si115–B241": 2.0, "Si116–B241": 2.06, "Si125–B241": 1.93, "Si131–B241": 2.07}, "broken_bonds_angstrom": {"Si115–Si125": 3.6}, "largest_move_of_a_host_atom_angstrom": {"within 5 Å": 1.43, "beyond": 0.23}, "localised_orbitals": [{"eV": 0.21, "spin": "both", "filling": 1.0, "share_on_the_near_atoms": 0.62, "largest_shares": {"Si140": 0.13, "Si125": 0.13, "B241": 0.11, "Si116": 0.04}}], "included_correction_for_periodic_images_eV": 0.04, "near_atoms_angstrom": {"B241": [0.0, 0.07, -0.04], "Si125": [1.25, -0.48, 1.33], "Si115": [-1.52, -0.86, -0.93], "Si116": [1.77, 0.28, -1.08], "Si131": [-0.48, 1.4, 1.48], "Si108": [-2.27, 0.78, -2.41], "Si140": [0.97, -2.64, 2.05], "Si129": [-1.09, 3.32, 0.34], "Si101": [1.4, 2.07, -2.49], "Si126": [3.67, 0.66, 0.37], "Si141": [1.37, 1.83, 2.97], "Ge105": [-1.03, -2.75, -2.34], "Si128": [-3.39, -1.61, 0.35], "Si110": [2.52, -1.62, -2.31], "Si148": [-2.2, 0.74, 3.0], "Si91": [-0.44, 1.38, -3.77], "Ge119": [-2.92, 2.62, -1.03]}}, "change of HSE06's formation energy in a cell of twice the area, eV": 0.03, "higher_forms_without_the_electronic_search": {"HSE06": [{"eV_higher": 0.24, "net_spin_moment_mu_B": 0, "new_bonds_angstrom": {"Si115–Si131": 2.62, "Si125–B241": 1.98, "Si131–B241": 1.94, "Si141–B241": 1.95}, "broken_bonds_angstrom": {"Si125–Si131": 2.74, "Si131–Si141": 3.54}}], "r²SCAN": [{"eV_higher": 0.06, "net_spin_moment_mu_B": 0, "new_bonds_angstrom": {"Si115–B241": 2.0, "Si116–B241": 2.06, "Si125–B241": 1.94, "Si140–B241": 2.09}, "broken_bonds_angstrom": {"Si115–Si125": 3.6}}, {"eV_higher": 0.11, "net_spin_moment_mu_B": 0, "new_bonds_angstrom": {"Si115–B241": 2.0, "Si125–B241": 1.93, "Si131–B241": 2.07, "Si140–B241": 2.08}, "broken_bonds_angstrom": {"Si115–Si125": 3.6}}, {"eV_higher": 0.14, "net_spin_moment_mu_B": 0, "new_bonds_angstrom": {"Si115–B241": 2.07, "Si116–B241": 2.07, "Si125–B241": 1.93, "Si140–B241": 2.0}, "broken_bonds_angstrom": {"Si125–Si140": 3.6}}, {"eV_higher": 0.19, "net_spin_moment_mu_B": 0, "new_bonds_angstrom": {"Si125–B241": 1.97, "Si131–B241": 1.94, "Si141–B241": 1.95}, "broken_bonds_angstrom": {"Si125–Si131": 2.71, "Si131–Si141": 3.54}}, {"eV_higher": 0.27, "net_spin_moment_mu_B": 0, "new_bonds_angstrom": {"Si115–B241": 2.02, "Si116–B241": 2.07, "Si125–B241": 1.96, "Si131–B241": 2.03}, "broken_bonds_angstrom": {"Si115–Si125": 3.32, "Si125–Si131": 3.28}}, {"eV_higher": 0.3, "net_spin_moment_mu_B": 0, "new_bonds_angstrom": {"Si116–B241": 2.22, "Si125–B241": 2.23, "Si126–B241": 2.18, "Si133–B241": 2.2, "Si140–B241": 2.23, "Si150–B241": 2.22}}]}}], "charges_tried_and_not_held": {"r²SCAN": {"+3": "a hole lay in the stack's own filled states, wholly or in part", "+2": "a hole lay in the stack's own filled states, wholly or in part", "−2": "an electron lay in the stack's own empty states, wholly or in part", "−3": "an electron lay in the stack's own empty states, wholly or in part"}}, "agreement_of_the_functionals": {"formation_energies_of_one_sign": "3 of 3"}, "run_times": ["r²SCAN relaxation in our DFT code (240 atoms): 38 s on 16 vCPUs (AMD EPYC).", "search of the defect's forms with the learned potential PET-MAD, 2 runs (241 atoms): 189 to 313 s each on 16 vCPUs (AMD EPYC, Intel Xeon).", "r²SCAN single point with a search for lower states in our DFT code (240 atoms): 121 s on 16 vCPUs (AMD EPYC).", "r²SCAN rough single points on the proposed forms in our DFT code, 8 runs (241 atoms): 75 to 150 s each on 16 vCPUs (AMD EPYC 9755, Intel Xeon 6975P-C).", "r²SCAN relaxation in our DFT code, 47 runs (240 to 241 atoms): 9 to 25 s each on one H100.", "relaxations with a learned potential, and not DFT, 6 runs (241 atoms): 7 to 14 s each on one shared H100.", "r²SCAN single point with a search for lower states in our DFT code, 3 runs (241 atoms): 14 to 18 s each on one H100.", "HSE06 relaxation in our DFT code, 2 runs (240 to 480 atoms): 15 to 34 s each on one H200.", "HSE06 single point with a search for lower states in our DFT code (240 atoms): 36 s on one H200.", "HSE06 relaxation in our DFT code, 9 runs (241 to 481 atoms): 17 to 69 s each on one H100.", "HSE06 single point with a search for lower states in our DFT code, 6 runs (241 atoms): 36 to 65 s each on one H100.", "HISS single point with a search for lower states in our DFT code, 3 runs (241 atoms): 56 to 58 s each on one H100.", "HISS single point with a search for lower states in our DFT code (240 atoms): 59 s on one H200.", "TASK single point with a search for lower states in our DFT code, 3 runs (241 atoms): 11 to 14 s each on one H100.", "TASK single point with a search for lower states in our DFT code (240 atoms): 140 s on 16 vCPUs (AMD EPYC)."]}